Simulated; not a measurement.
{"formula": "BaAg6As2", "space_group": "P4/mmm", "property": "orbital make-up of the electronic states", "method": {"name": "r²SCAN, with Löwdin's projections of the states", "program": "our DFT code", "known_error": "In our tests on 61 crystals, our DFT code and VASP agreed within 0.05 eV on a centre and 1 point on a share nine times in ten, but another choice of orbitals often changes a share by 10 to 60% of itself, and typically moves a centre by 0.1 eV, or by 0.3 for an early metal's d and 0.7 for a metal's p."}, "notes": ["Our DFT code projects the states on free atoms' orbitals, made orthogonal by Löwdin's method, and our own script averages over energy, so counts and shares are approximate.", "A shell's centre is the mean energy of the middle 80% of its filled states, over all its element's atoms, and its marks are the means around their 10% and 90% points. Its count includes its share of the bonds, so a formally empty shell has one too.", "Energies are from the Fermi level, and states are counted down to −12 eV, or −17 for Ba 5p, As 4s and As 4p. A shell may have gaps between its marks, so its centre is a mean and needn't be a level. Weight in a distant band can pull a mark far out, and the centre too.", "Densities of states are of both spins, and are converged to about 5%, except beside narrow peaks and in dips. Those at the Fermi level are averaged over about 0.1 eV, so beside a steep edge they take in its tail.", "The rest of the states lies in shells that aren't named, such as most elements' outer s, or in no orbital, as between the atoms. Most metals' empty p shells aren't projected on, so their neighbours' counts and shares take in part of that weight.", "The empty d shell of Ba is projected on for the shares, and not for the counts.", "The d shell of Ba is wide enough to take in part of the neighbours' states, so its weight at the Fermi level can be too high.", "These states are calculated without spin–orbit coupling, which would split Ba 5p."], "structure": {"cell": {"a": 4.452, "c": 9.566}, "sites": [["Ba", "1a", 0, 0, 0], ["Ag", "1b", 0, 0, 0.5], ["Ag", "1d", 0.5, 0.5, 0.5], ["Ag", "4i", 0, 0.5, 0.3114], ["As", "2h", 0.5, 0.5, 0.1588]], "relaxed_in": "r²SCAN", "starting_structure": "a calculated one, made by putting other elements into a structure from the Materials Project or the Crystallography Open Database and relaxing it with the learned potential PET-OMat"}, "values": {"filled_shells": {"Ba 5p": {"electrons_per_atom": 6.0, "centre_eV": -13.75, "lower_mark_eV": -14.0, "upper_mark_eV": -13.1}, "Ag 4d": {"electrons_per_atom": 9.9, "centre_eV": -4.71, "lower_mark_eV": -5.9, "upper_mark_eV": -3.4}, "As 4s": {"electrons_per_atom": 1.8, "centre_eV": -10.72, "lower_mark_eV": -11.8, "upper_mark_eV": -5.2}, "As 4p": {"electrons_per_atom": 4.3, "centre_eV": -2.71, "lower_mark_eV": -5.7, "upper_mark_eV": -0.6}}, "states_at_the_fermi_level_per_eV_per_atom": 0.26, "mean_states_per_eV_per_atom_in_ranges_from_the_fermi_level": {"−1.5 to 0 eV": 0.38, "−0.3 to 0 eV": 0.29, "0 to 0.3 eV": 0.21, "0 to 1.5 eV": 0.25}, "shares_at_the_fermi_level_percent": {"As 4p": 40, "Ag 4d": 13, "Ba 5d": 8, "As 4s": 3, "the rest": 37}, "states_at_the_fermi_level_per_eV_per_atom_of_its_element": {"Ba 5d": 0.18, "Ag 4d": 0.049, "As 4s": 0.033, "As 4p": 0.46}}, "ground_state": {"method": "r²SCAN", "program": "our DFT code", "energy_above_hull_meV_per_atom": 24, "magnetic_order": "none"}, "notes_on_the_results": {"notes": ["Within 1.5 eV of the Fermi level the density of states, per eV and atom and averaged over about 0.1 eV, is highest (0.52) at −1.15 eV. Within 1.5 eV of the Fermi level it is lowest (0.21) at +0.15 eV."]}, "run_times": {"this_property": ["Our DFT code, r²SCAN single point with density of states, 2 runs (9 atoms, 256 k-points, 1,575-point k-mesh for the density of states): 15 to 17 s each on 16 vCPUs.", "Of these, the runs added for the analysis of the shells (methods run: r²SCAN) used 4.5 vCPU-minutes.", "Of these, the runs added for the analysis of the Fermi level (methods run: r²SCAN) used 4.0 vCPU-minutes.", "A calculation may also rest on runs that weren't added for it."]}}